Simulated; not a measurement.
{"material": "amorphous La₂Sn₂O₇ on 4H-SiC", "family": "amorphous insulators on GaN and silicon carbide", "design": {"channel": "4H-SiC", "host": "La", "guest": "Sn", "share": 0.5, "nitrogen": 0}, "what": "one periodic stack of amorphous La₂Sn₂O₇ and 4H-SiC(0001), with two interfaces", "formula": "La16Sn16C120H24O68Si120", "method": "Quenched from the melt with the learned potential PET-MAD, and partly relaxed in r²SCAN with the channel's inner planes held. The barriers use this stack's line-up, HSE06 edges for the channel, and dielectric-dependent PBE0 edges for the vibrating glass. The channel is two mirrored halves, whose backs are capped with hydrogen and face each other across a gap.", "check_against_measurements": {"summary": "Barriers for holes were compared with 18 photoemission values from three groups, mostly of simple oxides on GaN. A change of insulator within one group's values was 0.63 eV off, against 1.03 eV for predicting no change, but among the metal oxides alone it was hardly better than predicting no change. Barriers for electrons failed the same check (1.6 eV off, no better than no change), and oxynitrides, the interface's own dipole and the other properties are unchecked.", "properties": {"barrier for holes": {"bar": "missed, with an error in a change of 0.63 eV, where 0.5 was allowed and predicting no change gives 1.03", "least_change_taken_as_resolved": "0.65 eV"}}, "failed": {"barrier for electrons": "an error in a change of 1.63 eV, against a bar of 0.50 and 1.60 for predicting no change"}}, "known_limit": "Against 12 measured cases on GaN and SiC, ten of this method's conduction edges were within about 0.8 eV, as often high as low. MgO's was about 3 eV too low, and that of an oxide of Al and Ti 1.5 eV too high. So a change in the barrier for electrons between insulators was no better than predicting none.", "caveats": ["By our own rule, a cell is partly crystallised if its cations' strongest Bragg peak is over half a perfect crystal's. Glassy ones have 0.15 to 0.4 of it, and some lie between.", "The hybrid's gaps of these glasses can miss those of real films by about 2 eV either way. Silica's is 9.9 eV against a measured 8.9 (Afanas'ev and Stesmans, 2000), and MgO's barriers on GaN are 2.3 eV for holes and 0.1 for electrons, against a measured 1.2 and 2.8 (Supardan and colleagues, 2019)."], "quench_ps": 13.8, "partly_crystallised": false, "strongest_bragg_peak_of_the_cations": 0.3, "barriers_ev": {"electrons": null, "holes": null}, "r2scan_gap_at_one_k_point_ev": 0.016, "largest_force_left_ev_angstrom": 0.688, "structure_from_learned_potential": {"lattice_angstrom": [[9.228, 5.328, 0.0], [-9.228, 5.328, 0.0], [0.0, 0.0, 44.355]], "sites_fractional": [["Si", 0.0016, 0.5079, 0.6202], ["Si", 0.1743, 0.8386, 0.6171], ["Si", 0.0029, 0.0019, 0.618], ["Si", 0.1635, 0.3333, 0.6192], ["Si", 0.3353, 0.6667, 0.6185], ["Si", 0.3342, 0.171, 0.6177], ["Si", 0.5066, 0.5091, 0.6193], ["Si", 0.6696, 0.839, 0.6191], ["Si", 0.505, 0.0131, 0.6176], ["Si", 0.6687, 0.3382, 0.6188], ["Si", 0.8374, 0.6741, 0.6172], ["Si", 0.8337, 0.1708, 0.6177], ["C", 0.17, 0.6695, 0.6039], ["C", 0.3368, 0.0069, 0.6026], ["C", 0.1677, 0.1695, 0.6037], ["C", 0.335, 0.5001, 0.6044], ["C", 0.5021, 0.8395, 0.6049], ["C", 0.5017, 0.3386, 0.6046], ["C", 0.6694, 0.673, 0.6034], ["C", 0.836, 0.0028, 0.6038], ["C", 0.6698, 0.1741, 0.6027], ["C", 0.8344, 0.5043, 0.6042], ["C", 0.0059, 0.8376, 0.6031], ["C", 0.0012, 0.3397, 0.6044], ["Si", 0.1669, 0.6666, 0.5616], ["Si", 0.3339, 0.0012, 0.5608], ["Si", 0.1667, 0.1672, 0.5614], ["Si", 0.3335, 0.4996, 0.5618], ["Si", 0.5004, 0.8345, 0.5619], ["Si", 0.5001, 0.3343, 0.5617], ["Si", 0.6668, 0.6677, 0.5613], ["Si", 0.8336, 0.0, 0.5615], ["Si", 0.6671, 0.1681, 0.5611], ["Si", 0.8336, 0.5002, 0.5617], ["Si", 0.001, 0.8341, 0.5611], ["Si", 0.0004, 0.3349, 0.5619], ["C", 0.1667, 0.5, 0.547], ["C", 0.3333, 0.8333, 0.547], ["C", 0.1667, 1.0, 0.547], ["C", 0.3333, 0.3333, 0.547], ["C", 0.5, 0.6667, 0.547], ["C", 0.5, 0.1667, 0.547], ["C", 0.6667, 0.5, 0.547], ["C", 0.8333, 0.8333, 0.547], ["C", 0.6667, 1.0, 0.547], ["C", 0.8333, 0.3333, 0.547], ["C", 0.0, 0.6667, 0.547], ["C", 0.0, 0.1667, 0.547], ["Si", 0.1667, 0.5, 0.5043], ["Si", 0.3333, 0.8333, 0.5043], ["Si", 0.1667, 1.0, 0.5043], ["Si", 0.3333, 0.3333, 0.5043], ["Si", 0.5, 0.6667, 0.5043], ["Si", 0.5, 0.1667, 0.5043], ["Si", 0.6667, 0.5, 0.5043], ["Si", 0.8333, 0.8333, 0.5043], ["Si", 0.6667, 1.0, 0.5043], ["Si", 0.8333, 0.3333, 0.5043], ["Si", 0.0, 0.6667, 0.5043], ["Si", 0.0, 0.1667, 0.5043], ["C", 0.1667, 0.6667, 0.4901], ["C", 0.3333, 0.0, 0.4901], ["C", 0.1667, 0.1667, 0.4901], ["C", 0.3333, 0.5, 0.4901], ["C", 0.5, 0.8333, 0.4901], ["C", 0.5, 0.3333, 0.4901], ["C", 0.6667, 0.6667, 0.4901], ["C", 0.8333, 0.0, 0.4901], ["C", 0.6667, 0.1667, 0.4901], ["C", 0.8333, 0.5, 0.4901], ["C", 0.0, 0.8333, 0.4901], ["C", 0.0, 0.3333, 0.4901], ["Si", 0.1667, 0.6667, 0.4475], ["Si", 0.3333, 0.0, 0.4475], ["Si", 0.1667, 0.1667, 0.4475], ["Si", 0.3333, 0.5, 0.4475], ["Si", 0.5, 0.8333, 0.4475], ["Si", 0.5, 0.3333, 0.4475], ["Si", 0.6667, 0.6667, 0.4475], ["Si", 0.8333, 0.0, 0.4475], ["Si", 0.6667, 0.1667, 0.4475], ["Si", 0.8333, 0.5, 0.4475], ["Si", 0.0, 0.8333, 0.4475], ["Si", 0.0, 0.3333, 0.4475], ["C", 1.0, 0.5, 0.4335], ["C", 0.1667, 0.8333, 0.4335], ["C", 0.0, 0.0, 0.4335], ["C", 0.1667, 0.3333, 0.4335], ["C", 0.3333, 0.6667, 0.4335], ["C", 0.3333, 0.1667, 0.4335], ["C", 0.5, 0.5, 0.4335], ["C", 0.6667, 0.8333, 0.4335], ["C", 0.5, 1.0, 0.4335], ["C", 0.6667, 0.3333, 0.4335], ["C", 0.8333, 0.6667, 0.4335], ["C", 0.8333, 0.1667, 0.4335], ["Si", 1.0, 0.5, 0.3908], ["Si", 0.1667, 0.8333, 0.3908], ["Si", 0.0, 0.0, 0.3908], ["Si", 0.1667, 0.3333, 0.3908], ["Si", 0.3333, 0.6667, 0.3908], ["Si", 0.3333, 0.1667, 0.3908], ["Si", 0.5, 0.5, 0.3908], ["Si", 0.6667, 0.8333, 0.3908], ["Si", 0.5, 1.0, 0.3908], ["Si", 0.6667, 0.3333, 0.3908], ["Si", 0.8333, 0.6667, 0.3908], ["Si", 0.8333, 0.1667, 0.3908], ["C", 0.1667, 0.6667, 0.3766], ["C", 0.3333, 0.0, 0.3766], ["C", 0.1667, 0.1667, 0.3766], ["C", 0.3333, 0.5, 0.3766], ["C", 0.5, 0.8333, 0.3766], ["C", 0.5, 0.3333, 0.3766], ["C", 0.6667, 0.6667, 0.3766], ["C", 0.8333, 0.0, 0.3766], ["C", 0.6667, 0.1667, 0.3766], ["C", 0.8333, 0.5, 0.3766], ["C", 0.0, 0.8333, 0.3766], ["C", 0.0, 0.3333, 0.3766], ["H", 0.1667, 0.6667, 0.3524], ["H", 0.3333, 0.0, 0.3524], ["H", 0.1667, 0.1667, 0.3524], ["H", 0.3333, 0.5, 0.3524], ["H", 0.5, 0.8333, 0.3524], ["H", 0.5, 0.3333, 0.3524], ["H", 0.6667, 0.6667, 0.3524], ["H", 0.8333, 0.0, 0.3524], ["H", 0.6667, 0.1667, 0.3524], ["H", 0.8333, 0.5, 0.3524], ["H", 0.0, 0.8333, 0.3524], ["H", 0.0, 0.3333, 0.3524], ["Si", 0.0037, 0.4985, 0.0003], ["Si", 0.1634, 0.8278, 0.9995], ["Si", 0.9948, 0.9887, 0.9995], ["Si", 0.1645, 0.3322, 0.9994], ["Si", 0.3363, 0.6704, 0.9983], ["Si", 0.3233, 0.16, 0.9986], ["Si", 0.4974, 0.4955, 0.9994], ["Si", 0.6646, 0.8355, 0.9998], ["Si", 0.4985, 0.0051, 0.9984], ["Si", 0.6703, 0.3336, 0.9991], ["Si", 0.8287, 0.6631, 0.0021], ["Si", 0.8345, 0.1682, 0.9981], ["C", 0.1688, 0.6654, 0.0142], ["C", 0.3291, 0.9972, 0.0137], ["C", 0.16, 0.162, 0.0139], ["C", 0.3336, 0.5001, 0.0133], ["C", 0.5002, 0.8373, 0.0136], ["C", 0.4982, 0.3289, 0.0127], ["C", 0.6624, 0.6655, 0.0141], ["C", 0.8325, 0.9997, 0.0132], ["C", 0.6679, 0.1673, 0.0137], ["C", 0.8343, 0.499, 0.0144], ["C", 0.9976, 0.8274, 0.0151], ["C", 0.9988, 0.3311, 0.0147], ["Si", 0.1675, 0.6666, 0.0564], ["Si", 0.3326, 0.9995, 0.0562], ["Si", 0.1653, 0.1657, 0.0562], ["Si", 0.3334, 0.5002, 0.0561], ["Si", 0.4999, 0.8342, 0.0562], ["Si", 0.4995, 0.3322, 0.0559], ["Si", 0.6654, 0.6665, 0.0568], ["Si", 0.8334, 0.0006, 0.0561], ["Si", 0.667, 0.1668, 0.0561], ["Si", 0.8336, 0.4995, 0.0568], ["Si", 0.0001, 0.8326, 0.0571], ["Si", 0.9996, 0.3326, 0.0566], ["C", 0.1667, 0.5, 0.0708], ["C", 0.3333, 0.8333, 0.0708], ["C", 0.1667, 1.0, 0.0708], ["C", 0.3333, 0.3333, 0.0708], ["C", 0.5, 0.6667, 0.0708], ["C", 0.5, 0.1667, 0.0708], ["C", 0.6667, 0.5, 0.0708], ["C", 0.8333, 0.8333, 0.0708], ["C", 0.6667, 1.0, 0.0708], ["C", 0.8333, 0.3333, 0.0708], ["C", 0.0, 0.6667, 0.0708], ["C", 0.0, 0.1667, 0.0708], ["Si", 0.1667, 0.5, 0.1135], ["Si", 0.3333, 0.8333, 0.1135], ["Si", 0.1667, 1.0, 0.1135], ["Si", 0.3333, 0.3333, 0.1135], ["Si", 0.5, 0.6667, 0.1135], ["Si", 0.5, 0.1667, 0.1135], ["Si", 0.6667, 0.5, 0.1135], ["Si", 0.8333, 0.8333, 0.1135], ["Si", 0.6667, 1.0, 0.1135], ["Si", 0.8333, 0.3333, 0.1135], ["Si", 0.0, 0.6667, 0.1135], ["Si", 0.0, 0.1667, 0.1135], ["C", 0.1667, 0.6667, 0.1278], ["C", 0.3333, 0.0, 0.1278], ["C", 0.1667, 0.1667, 0.1278], ["C", 0.3333, 0.5, 0.1278], ["C", 0.5, 0.8333, 0.1278], ["C", 0.5, 0.3333, 0.1278], ["C", 0.6667, 0.6667, 0.1278], ["C", 0.8333, 0.0, 0.1278], ["C", 0.6667, 0.1667, 0.1278], ["C", 0.8333, 0.5, 0.1278], ["C", 0.0, 0.8333, 0.1278], ["C", 0.0, 0.3333, 0.1278], ["Si", 0.1667, 0.6667, 0.1703], ["Si", 0.3333, 0.0, 0.1703], ["Si", 0.1667, 0.1667, 0.1703], ["Si", 0.3333, 0.5, 0.1703], ["Si", 0.5, 0.8333, 0.1703], ["Si", 0.5, 0.3333, 0.1703], ["Si", 0.6667, 0.6667, 0.1703], ["Si", 0.8333, 0.0, 0.1703], ["Si", 0.6667, 0.1667, 0.1703], ["Si", 0.8333, 0.5, 0.1703], ["Si", 0.0, 0.8333, 0.1703], ["Si", 0.0, 0.3333, 0.1703], ["C", 1.0, 0.5, 0.1844], ["C", 0.1667, 0.8333, 0.1844], ["C", 0.0, 0.0, 0.1844], ["C", 0.1667, 0.3333, 0.1844], ["C", 0.3333, 0.6667, 0.1844], ["C", 0.3333, 0.1667, 0.1844], ["C", 0.5, 0.5, 0.1844], ["C", 0.6667, 0.8333, 0.1844], ["C", 0.5, 1.0, 0.1844], ["C", 0.6667, 0.3333, 0.1844], ["C", 0.8333, 0.6667, 0.1844], ["C", 0.8333, 0.1667, 0.1844], ["Si", 1.0, 0.5, 0.2271], ["Si", 0.1667, 0.8333, 0.2271], ["Si", 0.0, 0.0, 0.2271], ["Si", 0.1667, 0.3333, 0.2271], ["Si", 0.3333, 0.6667, 0.2271], ["Si", 0.3333, 0.1667, 0.2271], ["Si", 0.5, 0.5, 0.2271], ["Si", 0.6667, 0.8333, 0.2271], ["Si", 0.5, 1.0, 0.2271], ["Si", 0.6667, 0.3333, 0.2271], ["Si", 0.8333, 0.6667, 0.2271], ["Si", 0.8333, 0.1667, 0.2271], ["C", 0.1667, 0.6667, 0.2413], ["C", 0.3333, 0.0, 0.2413], ["C", 0.1667, 0.1667, 0.2413], ["C", 0.3333, 0.5, 0.2413], ["C", 0.5, 0.8333, 0.2413], ["C", 0.5, 0.3333, 0.2413], ["C", 0.6667, 0.6667, 0.2413], ["C", 0.8333, 0.0, 0.2413], ["C", 0.6667, 0.1667, 0.2413], ["C", 0.8333, 0.5, 0.2413], ["C", 0.0, 0.8333, 0.2413], ["C", 0.0, 0.3333, 0.2413], ["H", 0.1667, 0.6667, 0.2654], ["H", 0.3333, 0.0, 0.2654], ["H", 0.1667, 0.1667, 0.2654], ["H", 0.3333, 0.5, 0.2654], ["H", 0.5, 0.8333, 0.2654], ["H", 0.5, 0.3333, 0.2654], ["H", 0.6667, 0.6667, 0.2654], ["H", 0.8333, 0.0, 0.2654], ["H", 0.6667, 0.1667, 0.2654], ["H", 0.8333, 0.5, 0.2654], ["H", 0.0, 0.8333, 0.2654], ["H", 0.0, 0.3333, 0.2654], ["O", 0.9286, 0.5661, 0.9158], ["O", 0.5046, 0.4934, 0.9618], ["Sn", 0.9823, 0.7568, 0.9358], ["O", 0.4313, 0.818, 0.7499], ["O", 0.8131, 0.8651, 0.7144], ["O", 0.9822, 0.1055, 0.8767], ["O", 0.662, 0.8355, 0.9624], ["O", 0.932, 0.3603, 0.707], ["O", 0.7648, 0.6197, 0.77], ["La", 0.433, 0.8539, 0.6877], ["O", 0.0029, 0.527, 0.6562], ["O", 0.7748, 0.5689, 0.7054], ["O", 0.4964, 0.4028, 0.7726], ["O", 0.1526, 0.3207, 0.6555], ["Sn", 0.0025, 0.2924, 0.8601], ["Sn", 0.2307, 0.898, 0.8788], ["La", 0.6008, 0.1334, 0.8501], ["O", 0.0123, 0.4931, 0.9639], ["O", 0.2148, 0.4613, 0.8656], ["O", 0.5088, 0.6691, 0.9079], ["O", 0.4626, 0.3631, 0.708], ["O", 0.2777, 0.7434, 0.8923], ["O", 0.1665, 0.8139, 0.7736], ["O", 0.2664, 0.1024, 0.776], ["O", 0.841, 0.1768, 0.9611], ["Sn", 0.642, 0.8493, 0.7414], ["O", 0.6654, 0.3424, 0.6557], ["O", 0.8049, 0.1046, 0.8322], ["La", 0.9649, 0.578, 0.8052], ["O", 0.7317, 0.8896, 0.7818], ["O", 0.0913, 0.253, 0.8204], ["O", 0.8032, 0.7376, 0.9086], ["O", 0.2517, 0.4803, 0.7431], ["O", 0.5459, 0.6671, 0.7137], ["La", 0.9194, 0.1237, 0.6931], ["O", 0.9247, 0.4164, 0.8465], ["O", 0.0938, 0.9142, 0.9059], ["O", 0.3485, 0.6845, 0.9619], ["Sn", 0.5109, 0.2271, 0.6848], ["Sn", 0.8595, 0.3522, 0.9351], ["Sn", 0.6275, 0.5391, 0.807], ["Sn", 0.2086, 0.9582, 0.8107], ["O", 0.29, 0.3031, 0.9084], ["O", 0.4288, 0.0034, 0.8116], ["O", 0.4292, 0.0413, 0.894], ["O", 0.1936, 0.5839, 0.7981], ["La", 0.3454, 0.6809, 0.8415], ["O", 0.259, 0.0646, 0.8504], ["O", 0.9807, 0.953, 0.9634], ["O", 0.9968, 0.1413, 0.7588], ["La", 0.4527, 0.0591, 0.7595], ["O", 0.5428, 0.3576, 0.8771], ["O", 0.0114, 0.9995, 0.6547], ["O", 0.6688, 0.8371, 0.6563], ["O", 0.1449, 0.7787, 0.8396], ["La", 0.2453, 0.3238, 0.7769], ["O", 0.3317, 0.1669, 0.6553], ["Sn", 0.8461, 0.3073, 0.7486], ["O", 0.4988, 0.0233, 0.9623], ["O", 0.8246, 0.1618, 0.6532], ["La", 0.7802, 0.5067, 0.8732], ["O", 0.3393, 0.6584, 0.6548], ["O", 0.0036, 0.3308, 0.9081], ["O", 0.1653, 0.3366, 0.9631], ["O", 0.1494, 0.8117, 0.963], ["La", 0.3096, 0.467, 0.6919], ["La", 0.3254, 0.3132, 0.8586], ["O", 0.6979, 0.4036, 0.8191], ["Sn", 0.9886, 0.5793, 0.6989], ["O", 0.7123, 0.2648, 0.9022], ["La", 0.4996, 0.8895, 0.922], ["Sn", 0.9149, 0.0738, 0.7994], ["Sn", 0.7068, 0.6974, 0.682], ["La", 0.4797, 0.2415, 0.9267], ["O", 0.122, 0.09, 0.7115], ["O", 0.5752, 0.9015, 0.8657], ["O", 0.3693, 0.0378, 0.7056], ["Sn", 0.1633, 0.9799, 0.6815], ["O", 0.7637, 0.6788, 0.8385], ["O", 0.6884, 0.344, 0.9621], ["O", 0.9835, 0.5435, 0.7506], ["O", 0.4461, 0.5282, 0.8226], ["O", 0.6614, 0.0194, 0.7191], ["La", 0.0691, 0.1386, 0.9284], ["Sn", 0.6429, 0.6682, 0.9386], ["O", 0.5084, 0.0388, 0.6539], ["O", 0.6394, 0.2799, 0.7298], ["Sn", 0.6311, 0.4663, 0.738], ["O", 0.1956, 0.8505, 0.6536], ["O", 0.8457, 0.6915, 0.6533], ["Sn", 0.2188, 0.6488, 0.7547], ["O", 0.0482, 0.7937, 0.7065], ["O", 0.811, 0.6585, 0.9648], ["La", 0.7802, 0.8807, 0.8627], ["O", 0.5237, 0.5291, 0.6561], ["La", 0.2431, 0.5145, 0.9223], ["O", 0.3029, 0.1532, 0.9627], ["O", 0.2062, 0.6584, 0.7086], ["O", 0.0002, 0.9398, 0.8067], ["La", 0.0032, 0.8983, 0.7494]]}, "structure_after_r2scan": {"lattice_angstrom": [[9.228, 5.328, 0.0], [-9.228, 5.328, 0.0], [0.0, 0.0, 44.355]], "sites_fractional": [["Si", 0.0018, 0.5039, 0.62], ["Si", 0.1737, 0.8357, 0.6175], ["Si", 0.0029, 0.9984, 0.6191], ["Si", 0.1629, 0.3296, 0.6191], ["Si", 0.3343, 0.6633, 0.6183], ["Si", 0.3313, 0.1665, 0.6173], ["Si", 0.5043, 0.5031, 0.6192], ["Si", 0.6695, 0.8349, 0.6196], ["Si", 0.5042, 0.0099, 0.6173], ["Si", 0.6691, 0.3352, 0.6189], ["Si", 0.8368, 0.6693, 0.6178], ["Si", 0.8339, 0.1671, 0.6188], ["C", 0.1689, 0.6666, 0.6041], ["C", 0.3355, 0.0033, 0.6028], ["C", 0.1655, 0.1652, 0.6038], ["C", 0.3338, 0.4966, 0.6045], ["C", 0.5016, 0.8364, 0.6054], ["C", 0.5003, 0.3337, 0.6048], ["C", 0.6682, 0.6683, 0.604], ["C", 0.8357, 0.9992, 0.6047], ["C", 0.6701, 0.1708, 0.6032], ["C", 0.8343, 0.5008, 0.6045], ["C", 0.0041, 0.8337, 0.6039], ["C", 0.9998, 0.3353, 0.6047], ["Si", 0.167, 0.6665, 0.5615], ["Si", 0.3339, 0.0009, 0.5608], ["Si", 0.1664, 0.1665, 0.5614], ["Si", 0.3335, 0.4992, 0.5617], ["Si", 0.5008, 0.8343, 0.5619], ["Si", 0.5002, 0.3337, 0.5617], ["Si", 0.667, 0.6673, 0.5615], ["Si", 0.8341, 0.9999, 0.5618], ["Si", 0.6679, 0.1681, 0.5612], ["Si", 0.8338, 0.4999, 0.5617], ["Si", 0.001, 0.8338, 0.5614], ["Si", 0.0002, 0.3343, 0.5619], ["C", 0.1667, 0.5, 0.547], ["C", 0.3333, 0.8333, 0.547], ["C", 0.1667, 1.0, 0.547], ["C", 0.3333, 0.3333, 0.547], ["C", 0.5, 0.6667, 0.547], ["C", 0.5, 0.1667, 0.547], ["C", 0.6667, 0.5, 0.547], ["C", 0.8333, 0.8333, 0.547], ["C", 0.6667, 1.0, 0.547], ["C", 0.8333, 0.3333, 0.547], ["C", 0.0, 0.6667, 0.547], ["C", 0.0, 0.1667, 0.547], ["Si", 0.1667, 0.5, 0.5043], ["Si", 0.3333, 0.8333, 0.5043], ["Si", 0.1667, 1.0, 0.5043], ["Si", 0.3333, 0.3333, 0.5043], ["Si", 0.5, 0.6667, 0.5043], ["Si", 0.5, 0.1667, 0.5043], ["Si", 0.6667, 0.5, 0.5043], ["Si", 0.8333, 0.8333, 0.5043], ["Si", 0.6667, 1.0, 0.5043], ["Si", 0.8333, 0.3333, 0.5043], ["Si", 0.0, 0.6667, 0.5043], ["Si", 0.0, 0.1667, 0.5043], ["C", 0.1667, 0.6667, 0.4901], ["C", 0.3333, 0.0, 0.4901], ["C", 0.1667, 0.1667, 0.4901], ["C", 0.3333, 0.5, 0.4901], ["C", 0.5, 0.8333, 0.4901], ["C", 0.5, 0.3333, 0.4901], ["C", 0.6667, 0.6667, 0.4901], ["C", 0.8333, 0.0, 0.4901], ["C", 0.6667, 0.1667, 0.4901], ["C", 0.8333, 0.5, 0.4901], ["C", 0.0, 0.8333, 0.4901], ["C", 0.0, 0.3333, 0.4901], ["Si", 0.1667, 0.6667, 0.4475], ["Si", 0.3333, 0.0, 0.4475], ["Si", 0.1667, 0.1667, 0.4475], ["Si", 0.3333, 0.5, 0.4475], ["Si", 0.5, 0.8333, 0.4475], ["Si", 0.5, 0.3333, 0.4475], ["Si", 0.6667, 0.6667, 0.4475], ["Si", 0.8333, 0.0, 0.4475], ["Si", 0.6667, 0.1667, 0.4475], ["Si", 0.8333, 0.5, 0.4475], ["Si", 0.0, 0.8333, 0.4475], ["Si", 0.0, 0.3333, 0.4475], ["C", 1.0, 0.5, 0.4335], ["C", 0.1667, 0.8333, 0.4335], ["C", 0.0, 0.0, 0.4335], ["C", 0.1667, 0.3333, 0.4335], ["C", 0.3333, 0.6667, 0.4335], ["C", 0.3333, 0.1667, 0.4335], ["C", 0.5, 0.5, 0.4335], ["C", 0.6667, 0.8333, 0.4335], ["C", 0.5, 1.0, 0.4335], ["C", 0.6667, 0.3333, 0.4335], ["C", 0.8333, 0.6667, 0.4335], ["C", 0.8333, 0.1667, 0.4335], ["Si", 1.0, 0.5, 0.3908], ["Si", 0.1667, 0.8333, 0.3908], ["Si", 0.0, 0.0, 0.3908], ["Si", 0.1667, 0.3333, 0.3908], ["Si", 0.3333, 0.6667, 0.3908], ["Si", 0.3333, 0.1667, 0.3908], ["Si", 0.5, 0.5, 0.3908], ["Si", 0.6667, 0.8333, 0.3908], ["Si", 0.5, 1.0, 0.3908], ["Si", 0.6667, 0.3333, 0.3908], ["Si", 0.8333, 0.6667, 0.3908], ["Si", 0.8333, 0.1667, 0.3908], ["C", 0.1667, 0.6667, 0.3766], ["C", 0.3333, 0.0, 0.3766], ["C", 0.1667, 0.1667, 0.3766], ["C", 0.3333, 0.5, 0.3766], ["C", 0.5, 0.8333, 0.3766], ["C", 0.5, 0.3333, 0.3766], ["C", 0.6667, 0.6667, 0.3766], ["C", 0.8333, 0.0, 0.3766], ["C", 0.6667, 0.1667, 0.3766], ["C", 0.8333, 0.5, 0.3766], ["C", 0.0, 0.8333, 0.3766], ["C", 0.0, 0.3333, 0.3766], ["H", 0.1667, 0.6667, 0.3524], ["H", 0.3333, 0.0, 0.3524], ["H", 0.1667, 0.1667, 0.3524], ["H", 0.3333, 0.5, 0.3524], ["H", 0.5, 0.8333, 0.3524], ["H", 0.5, 0.3333, 0.3524], ["H", 0.6667, 0.6667, 0.3524], ["H", 0.8333, 0.0, 0.3524], ["H", 0.6667, 0.1667, 0.3524], ["H", 0.8333, 0.5, 0.3524], ["H", 0.0, 0.8333, 0.3524], ["H", 0.0, 0.3333, 0.3524], ["Si", 0.0042, 0.4991, 0.0002], ["Si", 0.1636, 0.8288, 0.9994], ["Si", 0.9963, 0.9905, 0.9987], ["Si", 0.1653, 0.332, 0.9984], ["Si", 0.3357, 0.671, 0.9983], ["Si", 0.3251, 0.1616, 0.9988], ["Si", 0.498, 0.4965, 0.999], ["Si", 0.6643, 0.8339, 0.9988], ["Si", 0.4992, 0.006, 0.9986], ["Si", 0.6714, 0.3346, 0.999], ["Si", 0.8285, 0.6633, 0.0012], ["Si", 0.8347, 0.1686, 0.9974], ["C", 0.168, 0.6655, 0.0143], ["C", 0.3287, 0.997, 0.0139], ["C", 0.1599, 0.1623, 0.0137], ["C", 0.3326, 0.4993, 0.0129], ["C", 0.5002, 0.8368, 0.0134], ["C", 0.4985, 0.3295, 0.0127], ["C", 0.6622, 0.6649, 0.0139], ["C", 0.8319, 0.9991, 0.0124], ["C", 0.6681, 0.1673, 0.0137], ["C", 0.8347, 0.4997, 0.0142], ["C", 0.9967, 0.8278, 0.0146], ["C", 0.9989, 0.3303, 0.0142], ["Si", 0.1675, 0.6669, 0.0565], ["Si", 0.3328, 0.9996, 0.0562], ["Si", 0.1654, 0.1661, 0.0561], ["Si", 0.3334, 0.5003, 0.0559], ["Si", 0.5004, 0.8346, 0.056], ["Si", 0.5, 0.3327, 0.0559], ["Si", 0.6657, 0.6667, 0.0565], ["Si", 0.8335, 0.0008, 0.0557], ["Si", 0.6676, 0.1672, 0.0561], ["Si", 0.8341, 0.5001, 0.0566], ["Si", 0.0001, 0.8328, 0.0568], ["Si", 0.0, 0.3326, 0.0563], ["C", 0.1667, 0.5, 0.0708], ["C", 0.3333, 0.8333, 0.0708], ["C", 0.1667, 1.0, 0.0708], ["C", 0.3333, 0.3333, 0.0708], ["C", 0.5, 0.6667, 0.0708], ["C", 0.5, 0.1667, 0.0708], ["C", 0.6667, 0.5, 0.0708], ["C", 0.8333, 0.8333, 0.0708], ["C", 0.6667, 1.0, 0.0708], ["C", 0.8333, 0.3333, 0.0708], ["C", 0.0, 0.6667, 0.0708], ["C", 0.0, 0.1667, 0.0708], ["Si", 0.1667, 0.5, 0.1135], ["Si", 0.3333, 0.8333, 0.1135], ["Si", 0.1667, 1.0, 0.1135], ["Si", 0.3333, 0.3333, 0.1135], ["Si", 0.5, 0.6667, 0.1135], ["Si", 0.5, 0.1667, 0.1135], ["Si", 0.6667, 0.5, 0.1135], ["Si", 0.8333, 0.8333, 0.1135], ["Si", 0.6667, 1.0, 0.1135], ["Si", 0.8333, 0.3333, 0.1135], ["Si", 0.0, 0.6667, 0.1135], ["Si", 0.0, 0.1667, 0.1135], ["C", 0.1667, 0.6667, 0.1278], ["C", 0.3333, 0.0, 0.1278], ["C", 0.1667, 0.1667, 0.1278], ["C", 0.3333, 0.5, 0.1278], ["C", 0.5, 0.8333, 0.1278], ["C", 0.5, 0.3333, 0.1278], ["C", 0.6667, 0.6667, 0.1278], ["C", 0.8333, 0.0, 0.1278], ["C", 0.6667, 0.1667, 0.1278], ["C", 0.8333, 0.5, 0.1278], ["C", 0.0, 0.8333, 0.1278], ["C", 0.0, 0.3333, 0.1278], ["Si", 0.1667, 0.6667, 0.1703], ["Si", 0.3333, 0.0, 0.1703], ["Si", 0.1667, 0.1667, 0.1703], ["Si", 0.3333, 0.5, 0.1703], ["Si", 0.5, 0.8333, 0.1703], ["Si", 0.5, 0.3333, 0.1703], ["Si", 0.6667, 0.6667, 0.1703], ["Si", 0.8333, 0.0, 0.1703], ["Si", 0.6667, 0.1667, 0.1703], ["Si", 0.8333, 0.5, 0.1703], ["Si", 0.0, 0.8333, 0.1703], ["Si", 0.0, 0.3333, 0.1703], ["C", 1.0, 0.5, 0.1844], ["C", 0.1667, 0.8333, 0.1844], ["C", 0.0, 0.0, 0.1844], ["C", 0.1667, 0.3333, 0.1844], ["C", 0.3333, 0.6667, 0.1844], ["C", 0.3333, 0.1667, 0.1844], ["C", 0.5, 0.5, 0.1844], ["C", 0.6667, 0.8333, 0.1844], ["C", 0.5, 1.0, 0.1844], ["C", 0.6667, 0.3333, 0.1844], ["C", 0.8333, 0.6667, 0.1844], ["C", 0.8333, 0.1667, 0.1844], ["Si", 1.0, 0.5, 0.2271], ["Si", 0.1667, 0.8333, 0.2271], ["Si", 0.0, 0.0, 0.2271], ["Si", 0.1667, 0.3333, 0.2271], ["Si", 0.3333, 0.6667, 0.2271], ["Si", 0.3333, 0.1667, 0.2271], ["Si", 0.5, 0.5, 0.2271], ["Si", 0.6667, 0.8333, 0.2271], ["Si", 0.5, 1.0, 0.2271], ["Si", 0.6667, 0.3333, 0.2271], ["Si", 0.8333, 0.6667, 0.2271], ["Si", 0.8333, 0.1667, 0.2271], ["C", 0.1667, 0.6667, 0.2413], ["C", 0.3333, 0.0, 0.2413], ["C", 0.1667, 0.1667, 0.2413], ["C", 0.3333, 0.5, 0.2413], ["C", 0.5, 0.8333, 0.2413], ["C", 0.5, 0.3333, 0.2413], ["C", 0.6667, 0.6667, 0.2413], ["C", 0.8333, 0.0, 0.2413], ["C", 0.6667, 0.1667, 0.2413], ["C", 0.8333, 0.5, 0.2413], ["C", 0.0, 0.8333, 0.2413], ["C", 0.0, 0.3333, 0.2413], ["H", 0.1667, 0.6667, 0.2654], ["H", 0.3333, 0.0, 0.2654], ["H", 0.1667, 0.1667, 0.2654], ["H", 0.3333, 0.5, 0.2654], ["H", 0.5, 0.8333, 0.2654], ["H", 0.5, 0.3333, 0.2654], ["H", 0.6667, 0.6667, 0.2654], ["H", 0.8333, 0.0, 0.2654], ["H", 0.6667, 0.1667, 0.2654], ["H", 0.8333, 0.5, 0.2654], ["H", 0.0, 0.8333, 0.2654], ["H", 0.0, 0.3333, 0.2654], ["O", 0.9413, 0.579, 0.9159], ["O", 0.503, 0.4919, 0.9615], ["Sn", 0.9873, 0.769, 0.9355], ["O", 0.4413, 0.7815, 0.757], ["O", 0.8072, 0.8389, 0.7138], ["O", 0.944, 0.1006, 0.8744], ["O", 0.6588, 0.8282, 0.9615], ["O", 0.936, 0.3494, 0.7087], ["O", 0.7955, 0.5683, 0.7751], ["La", 0.4419, 0.8448, 0.6868], ["O", 0.0053, 0.516, 0.6563], ["O", 0.7716, 0.5562, 0.7098], ["O", 0.51, 0.471, 0.7711], ["O", 0.1526, 0.3139, 0.6555], ["Sn", 0.0307, 0.3057, 0.8595], ["Sn", 0.243, 0.923, 0.8768], ["La", 0.6352, 0.1359, 0.8505], ["O", 0.0145, 0.4941, 0.9639], ["O", 0.2331, 0.4746, 0.8637], ["O", 0.5021, 0.6755, 0.9088], ["O", 0.4679, 0.3296, 0.7125], ["O", 0.2837, 0.7628, 0.8906], ["O", 0.194, 0.8299, 0.7725], ["O", 0.3645, 0.1427, 0.7803], ["O", 0.8404, 0.179, 0.9601], ["Sn", 0.6351, 0.8065, 0.7424], ["O", 0.6648, 0.3378, 0.6561], ["O", 0.7654, 0.0306, 0.8207], ["La", 0.9794, 0.5832, 0.8101], ["O", 0.7391, 0.7958, 0.7783], ["O", 0.1003, 0.2539, 0.8192], ["O", 0.8111, 0.7534, 0.9084], ["O", 0.2345, 0.4468, 0.7447], ["O", 0.5315, 0.6553, 0.7099], ["La", 0.9037, 0.0969, 0.6946], ["O", 0.8982, 0.3732, 0.8436], ["O", 0.1029, 0.9259, 0.9053], ["O", 0.3438, 0.6837, 0.9619], ["Sn", 0.4993, 0.2068, 0.6812], ["Sn", 0.8632, 0.3592, 0.9346], ["Sn", 0.6564, 0.5868, 0.8058], ["Sn", 0.2434, 0.9754, 0.8089], ["O", 0.2767, 0.2909, 0.9032], ["O", 0.4408, 0.9739, 0.816], ["O", 0.4406, 0.0629, 0.8925], ["O", 0.2006, 0.5928, 0.8012], ["La", 0.3664, 0.7166, 0.841], ["O", 0.2728, 0.0879, 0.8477], ["O", 0.9857, 0.9585, 0.9623], ["O", 0.9585, 0.1519, 0.7564], ["La", 0.4812, 0.027, 0.7607], ["O", 0.5698, 0.4493, 0.8946], ["O", 0.0118, 0.9937, 0.6564], ["O", 0.6685, 0.8276, 0.657], ["O", 0.1512, 0.7979, 0.8389], ["La", 0.2426, 0.2539, 0.762], ["O", 0.3238, 0.1599, 0.6556], ["Sn", 0.8885, 0.3163, 0.753], ["O", 0.4992, 0.0264, 0.9626], ["O", 0.8227, 0.1535, 0.6547], ["La", 0.7845, 0.5179, 0.8749], ["O", 0.3367, 0.6508, 0.6547], ["O", 0.0097, 0.3404, 0.9068], ["O", 0.1641, 0.3323, 0.9619], ["O", 0.1511, 0.8151, 0.9629], ["La", 0.3009, 0.4618, 0.6913], ["La", 0.3866, 0.365, 0.8577], ["O", 0.6391, 0.4097, 0.8296], ["Sn", 0.9986, 0.5651, 0.699], ["O", 0.7157, 0.2811, 0.9015], ["La", 0.4989, 0.8942, 0.9222], ["Sn", 0.9394, 0.0817, 0.7989], ["Sn", 0.6966, 0.6731, 0.682], ["La", 0.4803, 0.2484, 0.9278], ["O", 0.1204, 0.0734, 0.7163], ["O", 0.5921, 0.9231, 0.8704], ["O", 0.3734, 0.0259, 0.7057], ["Sn", 0.1613, 0.9696, 0.6834], ["O", 0.8345, 0.704, 0.8338], ["O", 0.6904, 0.345, 0.9622], ["O", 0.0065, 0.5492, 0.7511], ["O", 0.5315, 0.6273, 0.8345], ["O", 0.6522, 0.9857, 0.7234], ["La", 0.0607, 0.1355, 0.925], ["Sn", 0.64, 0.6606, 0.9362], ["O", 0.508, 0.0355, 0.654], ["O", 0.6717, 0.2689, 0.7456], ["Sn", 0.6363, 0.4355, 0.7431], ["O", 0.1961, 0.8467, 0.6541], ["O", 0.8415, 0.6762, 0.6543], ["Sn", 0.2286, 0.63, 0.7568], ["O", 0.0505, 0.7749, 0.7052], ["O", 0.8121, 0.6599, 0.9637], ["La", 0.7648, 0.8598, 0.8605], ["O", 0.5163, 0.5117, 0.6566], ["La", 0.2468, 0.518, 0.9224], ["O", 0.3039, 0.1551, 0.963], ["O", 0.22, 0.6462, 0.7098], ["O", 0.0587, 0.9865, 0.792], ["La", 0.967, 0.8126, 0.7497]]}, "definitions": "The barrier for holes is the channel's valence edge less the insulator's, and that for electrons is the insulator's conduction edge less the channel's. By our own rule, the glass's valence edge passes over one filled level for every 20 anions, which in oxides usually puts it 0.2 to 0.7 eV under the highest, and with nitrogen can put it further. Its conduction edge passes over up to as many empty levels that are spread over fewer than ten atoms.", "notes_on_the_results": {"why_null": "Most of this design's stacks have no gap, so charge can cross their interfaces and pin the line-up. The mean barriers are left null, as are those of each stack with no gap."}, "run_times": ["r²SCAN and HSE06 on the channel's crystal (8 atoms): 8 s on 16 vCPUs (Intel Xeon).", "melt, quench and vibrations of the glass with PET-MAD, 6 runs (99 atoms): 1,789 to 1,853 s each on 4 vCPUs (AMD EPYC).", "r²SCAN relaxation of the glass in the DFT code, 6 runs (99 atoms): 141 to 544 s each on 16 vCPUs (AMD EPYC).", "levels of the glass in the DFT code, once with HSE06 and twice with dielectric-dependent PBE0, 6 runs (99 atoms): 330 to 465 s each on 16 vCPUs (AMD EPYC).", "melt and quench of the insulator on the channel with PET-MAD, 10 runs (268 atoms): 688 to 6,165 s each on 16 vCPUs (AMD EPYC, Intel Xeon).", "r²SCAN relaxation of the stack in the DFT code, 10 runs (364 atoms): 269 to 639 s each on 16 vCPUs (AMD EPYC, Intel Xeon)."]}